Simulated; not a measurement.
{"formula": "LaPt2AlSi", "space_group": "P4/nmm", "property": "electric field gradients and quadrupole couplings", "method": {"name": "r²SCAN", "program": "our DFT code", "known_error": "In our tests on 74 crystals, 83 quadrupole couplings of various elements lay typically 10% from the measured ones, and within 25% four times in five, though small ones can be far off."}, "notes": ["The gradients are for atoms at rest. Vzz is the tensor's principal value of largest size. A coupling is the size of eQVzz/h, for the isotope's tabulated quadrupole moment Q (Stone, IAEA, INDC(NDS)-0833, 2021). A site's number counts its element's sites in the structure's order. The gradients are calculated with harder PAW data than usual, which can change the gradients at elements other than Pt by about a tenth.", "Spin–orbit coupling is left out, which can move the gradients at and beside Pt. In our tests it moved some heavy elements' by next to nothing, and Bi's in Bi₂Se₃ by over half."], "caution": "Some of these results are doubtful; see the notes after them.", "structure": {"origin_choice": 2, "cell": {"a": 4.295, "c": 10.225}, "sites": [["La", "2c", 0.25, 0.25, 0.2476], ["Pt", "2a", 0.75, 0.25, 0], ["Pt", "2c", 0.25, 0.25, 0.638], ["Al", "2b", 0.75, 0.25, 0.5], ["Si", "2c", 0.25, 0.25, 0.875]], "relaxed_in": "r²SCAN", "starting_structure": "a calculated one from the Open Quantum Materials Database"}, "values": {"sites": {"La": {"Vzz_1e21_V_per_m2": 7.67, "asymmetry": 0.0, "isotope": "139La", "quadrupole_coupling_size_MHz": 38.2, "highest_NQR_line_MHz": 8.19}, "Al": {"Vzz_1e21_V_per_m2": -0.37, "asymmetry": 0.0, "isotope": "27Al", "quadrupole_coupling_size_MHz": 1.3, "highest_NQR_line_MHz": 0.391}, "Si": {"Vzz_1e21_V_per_m2": -0.7, "asymmetry": 0.0}}}, "ground_state": {"method": "r²SCAN", "program": "our DFT code", "energy_above_hull_meV_per_atom": 0, "magnetic_order": "none"}, "notes_on_the_results": {"notes": ["At Pt1, a coarser mesh of k-points changes the gradient by 9%.", "By Löwdin's projections, Pt1's d orbitals hold 8.98 electrons, and dxy + dx²−y² − (dxz + dyz)/2 − dz² is −0.01, with z along the axis of Vzz; Pt2's d orbitals hold 8.99 electrons, and dxy + dx²−y² − (dxz + dyz)/2 − dz² is +0.04, with z along the axis of Vzz. These counts move charge from anions to cations, so they compare only between sites with like neighbours, and to about 0.03 electron. A positive imbalance makes Vzz more positive, but uneven p orbitals, which aren't counted, often outweigh it.", "The gradient at Pt1 and Pt2 is what is left of large parts that cancel. In our repeats of gradients over 0.3 × 10²¹ V/m² that passed our other checks, our DFT code's and VASP's sizes differed by over a quarter at 3 of 36 sites of Pd and 12 of 55 of Pt.", "At La, Al and Si, a coarser mesh of k-points may change the gradient by up to a quarter, or by 0.04 × 10²¹ V/m² where it is small."]}, "run_times": {"this_property": ["Our DFT code, r²SCAN single point with electric field gradients (10 atoms, 2,250 k-points, 800 eV cutoff): 60 s on 16 vCPUs (AMD EPYC).", "Our DFT code, r²SCAN single point with electric field gradients (10 atoms, 968 k-points, 800 eV cutoff): 71 s on 4 vCPUs (AMD EPYC).", "Our DFT code, r²SCAN single point (10 atoms, 486 k-points): 18 s on 4 vCPUs (AMD EPYC).", "Together these used 22 vCPU-minutes."]}}